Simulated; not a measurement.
{"formula": "SrSnO3", "space_group": "I4/mcm", "property": "point defect", "of": {"defect": "Sr vacancy"}, "method": {"name": "r²SCAN supercell at one k-point, searched from several starting structures in PBEsol, corrected for its size, and set against HSE06's band edges", "program": "VASP 6.6.1, with our DFT code for the band edges and the permittivity, and pydefect 0.10.1 for the correction", "known_error": "This sort of defect wasn't checked systematically, but donors' levels deeper than 0.1 eV were 0.4 eV from measured ones on average, and anion vacancies' 0.6 eV, and localised holes were up to 0.8 eV too deep; formation energies were 0.5 eV off for Schottky and Frenkel pairs, nearly all in halides, and a like calculation of neutral oxygen vacancies was 0.8 eV off."}, "notes": ["Charges from +4 to −2 were calculated, in a supercell of 60 atoms whose images lie 9.9 Å apart. There, at one mean-value k-point, away from Γ, VASP relaxed 52 defect structures with PBEsol, and then, with r²SCAN, the best at each charge that the defect held. A relaxation stops, often at its first step in the second functional, once it is predicted to gain under 4 meV more in the first or 8 meV in the second, and that gain is counted. One that runs out of steps may have up to 50 meV left. The size correction (after Kumagai and Oba) uses a static permittivity of 15.2 to 18.8 by axis.", "At a charge of 0 or above, the vacancy's holes can bond the anions around it in many ways. So further starting structures brought those anions together, or moved one towards the empty site. The most promising new structures, if any, were also relaxed in r²SCAN, and count where it finds them clearly lower. A still lower one isn't ruled out.", "Each charge's spin was chosen at a k-point that splits degenerate levels, and in PBEsol unless another came close there, so a higher one may be the true one. Only the nearest neighbours are listed, so longer bonds may be left out. HSE06 often makes so wide a gap too narrow, by a few tenths of an eV or, in the widest, by over 2 eV, so levels may lie further from one edge or both than is given, and one just inside the true gap may be missed. The edges' error also passes into the formation energies of charged states, and of those with a shallow or localised carrier.", "The remaining notes are on the crystal's structure and ground state.", "A real form can lie above another if it is made at high pressure or temperature. DFT can also misrank two forms, as r²SCAN puts rutile above anatase, and hcp Co above bcc.", "The gap in r²SCAN is typically 20 to 30% too narrow, by our tests."], "caution": "Some of these results are doubtful; see the notes after them.", "structure": {"cell": {"a": 5.675, "c": 8.225}, "sites": [["Sr", "4b", 0, 0.5, 0.25], ["Sn", "4c", 0, 0, 0], ["O", "4a", 0, 0, 0.25], ["O", "8h", 0.1979, 0.6979, 0]], "relaxed_in": "r²SCAN", "starting_structure": "a calculated one from the Materials Project"}, "values": {"host_band_gap_eV": 3.48, "stable_charges": null, "transition_levels": [{"charges": "0/-1", "above_valence_band_eV": null, "below_conduction_band_eV": null}, {"charges": "-1/-2", "above_valence_band_eV": 1.28, "below_conduction_band_eV": 2.2, "kind": "hole localised at the defect"}], "formation_energy_with_fermi_level_at_valence_band_top_eV": {"+2": 3.58, "0": null, "-1": 5.01, "-2": 6.29}, "formation_energy_with_fermi_level_in_mid_gap_eV": 2.81, "growth_for_these_energies": {"favours_the_defect": "most", "chemical_potentials_from_elements_at_0_K_eV": {"Sr": -5.67}, "in_equilibrium_with": ["O₂ gas at 1000 K and 1 bar", "solid SnO₂ from the Materials Project"]}, "opposite_growth": {"chemical_potentials_from_elements_at_0_K_eV": {"Sr": -3.02}, "in_equilibrium_with": ["elemental Sn", "solid Sr₃Sn₂O₇ from the Materials Project"], "adds_to_formation_energy_eV": 2.65}, "unpaired_electrons": {"-1": 1, "-2": 0}, "capture_of_a_carrier": {"charge_before": -1, "captures": "electron", "zero_phonon_line_eV": 2.2, "relaxation_energy_eV": 1.07, "mean_phonon_energy_meV": 50, "huang_rhys_factor": 21.2, "classical_barrier_to_nonradiative_capture_eV": 0.3, "emission_peak_if_radiative_eV": 1.13, "emission_width_at_300_K_eV": 0.63}}, "ground_state": {"method": "r²SCAN", "program": "our DFT code", "energy_above_hull_meV_per_atom": 7, "magnetic_order": "none"}, "notes_on_the_results": {"notes": ["Aligned by the mean electrostatic potential, HSE06's valence-band top lies 0.82 eV below r²SCAN's, and its conduction-band bottom 0.09 eV above r²SCAN's, whose gap is 2.57 eV with the supercell's settings. These values leave out spin–orbit coupling, which hardly changes the ground state's gap. Unless it is said below, a deep level stays put while those edges move, so its depth changes by that edge's shift.", "The level (0/−1) isn't given: a further hole may well be held like the one before it, but this method can't show how deeply. At the level (−1/−2) the hole is localised on a single O (one with 2 Sn and 3 Sr neighbours). Its energy is taken from the orbital that it empties, in the distorted cell with that orbital filled, since r²SCAN would spread it out, and moves with the valence-band top from r²SCAN to HSE06.", "At a charge of −2, its 8 nearest O (at first 2.60 to 2.84 Å away) move about 0.15 Å outwards. At a charge of +2, with two unpaired electrons and 90% of the atoms' spin on two O, one O atom nearby moves 2.5 Å, into the empty site, and then has 1 O at 1.23 Å, while one other O atom moves 1.3 Å towards the site. At a charge of −1 the defect has the localised hole. 76% of its orbital is on one O, with 6% on another O nearby. The first O's 2 bonds to Sn, of 2.01 Å, lengthen by 0.10 Å, and its 3 bonds to Sr, of 2.68 to 3.17 Å, lengthen by between 0.05 and 0.09 Å.", "At a charge of +4 it or the atoms near it can rearrange, but the best such structure that was found misses being stable by 0.19 eV where it comes nearest: one O atom nearby moves 3.1 Å, into the empty site, and then has 2 O at 1.28 to 1.54 Å, while one other O atom moves 2.0 Å towards the site.", "At a charge of −1 the defect can capture an electron from the conduction-band bottom, which frees 2.20 eV. The atoms then move, by 2.5 amu^½ Å in mass-weighted distance, and give 1.07 eV to phonons, so the emission peaks at 1.13 eV. Of that relaxation, 0.43 eV is the correction for the cell's size, mostly for the ions' polarisation beyond it. The motion and its forces are only those within the cell. By the forces that set off that motion, the phonons' mean energy is 50 meV, and so the Huang–Rhys factor is 21. That makes the band 0.54 eV wide at half its height in the cold, and 0.63 eV at 300 K. The two states' parabolas cross 0.30 eV up, which is the classical barrier to capture without light. Any error in HSE06's gap passes into these energies. Stiff modes rule the phonons' mean energy, so the Huang–Rhys factor is a lower bound. In our tests in GaN, this method's emission peaks were 0.15 to 0.9 eV too low.", "These further numbers aren't settled. By r²SCAN's own states, at +4, +2, +1, 0 and −2, without the trapped one, (+1/−2) lies 0.68 eV above the valence-band top.", "With the Fermi level at the valence-band top, Sn on Sr's site and a distant vacancy of Sn together cost 2.0 eV less, so there this vacancy may turn into such a pair. By this method a hole also traps itself in the perfect crystal, by 0.48 eV, so no more than the rest of its depth binds it to the defect. Whether a charge more positive than 0 is stable isn't known, since that turns on an energy that this method can't give.", "These numbers aren't settled, and are only for information. The charges that came out stable are +2, −1 and −2. With the Fermi level at the valence-band top, the formation energy came out at 3.77 eV at a charge of +4, 4.25 eV at +1 and 4.94 eV or less at 0. A bound isn't a run's energy, but that of the next charge with a weakly bound carrier added. Counted from the valence-band top, the runs put the level (+2/−1) at 0.48 eV.", "O₂ is taken as no richer than at 1000 K and 1 bar, and all else is at 0 K. With the Fermi level less than 0.33 eV below the conduction-band bottom its energy is below zero, so it would form until it had pushed the Fermi level back.", "The remaining notes are on the crystal's structure and ground state.", "The crystal lies 7 meV per atom above another structure of this formula, a measured one (COD 9014162) in space group Pnma."]}, "run_times": {"this_property": ["Our DFT code, HSE06 single point with band energies (10 atoms, 75 k-points, bands at 3 k-points): 27 s on 16 vCPUs (AMD EPYC).", "Our DFT code, r²SCAN single point with band energies (10 atoms, 5×5×5 k-mesh, bands at 4 k-points): 6 s on 4 vCPUs (AMD EPYC).", "Our DFT code, r²SCAN DFPT Γ-point phonons, permittivity and Born charges with their ground state (10 atoms, 5×5×5 k-mesh, further k-points of its own for the field's response): 19 s on 16 vCPUs (AMD EPYC).", "pydefect, finite-size charge corrections, 56 runs: 2 to 5 s each on 4 vCPUs, summing to 2.5 min.", "Its runs, timed or not, include those on the perfect crystal, and any on an element, but not those behind its hull of competing phases."]}}